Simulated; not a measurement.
{"formula": "CaLa3Co", "space_group": "Pm-3m", "property": "a calculation that gave no result", "of": {"calculation": "magnetocrystalline anisotropy", "settings": {"functional": "r2SCAN", "self-consistent": false}}, "method": {"name": "magnetocrystalline anisotropy, for the crystal as relaxed in r²SCAN", "program": "dft"}, "notes": ["The remaining notes are on the crystal's structure and ground state.", "r²SCAN puts the magnetic metals Cr, Fe and Co too low in energy beside many of their compounds, so one that has been made can seem unstable, most of all where that element is among its competing phases.", "r²SCAN can give a metal moments that are too large, or that the real one lacks, and can choose the wrong order."], "structure": {"cell": {"a": 5.589}, "sites": [["Ca", "1a", 0, 0, 0], ["La", "3c", 0, 0.5, 0.5], ["Co", "1b", 0.5, 0.5, 0.5]], "relaxed_in": "r²SCAN", "starting_structure": "a calculated one from the Alexandria database"}, "ground_state": {"method": "r²SCAN", "program": "dft", "energy_above_hull_meV_per_atom": 73, "magnetic_order": "antiferromagnetic"}, "notes_on_the_results": {"notes": ["The anisotropy is not settled, since the spins' response to spin–orbit coupling could not be solved."]}, "run_times": {"this_calculation": ["r²SCAN single point with force-theorem magnetic anisotropy, stopped by an error, 2 runs (10 atoms, 5×5×5 k-mesh, spin-polarised): 35 to 58 s each on 16 vCPUs (AMD EPYC)."]}}